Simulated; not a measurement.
{"material": "amorphous SiO₂/largely crystalline HfO₂ with an oxide layer of 75% Ag and 25% Mo", "family": "dipole layers between amorphous silica and largely crystalline hafnia", "design": {"dopant": "Mo", "codopant": "Ag", "share": 75}, "added_cations_1e14_per_cm2": {"Ag": 5.44, "Mo": 1.81}, "method": "Learned potentials made this structure. NEP89 quenched the two films, and PET-MAD relaxed them, and then, with every mass set to 25 u, melted the middle of the stack at 5000 K, held it at 3200 K for 4.5 ps, cooled it to 1400 K in 9 ps and then to 100 K, and relaxed it. r²SCAN at 500 eV (PAW, Γ point, dipole correction) then relaxed it for up to 12 steps, towards 0.12 eV/Å. Atoms tagged 0 stayed where the potentials put them, and those tagged 2 moved as one body. The undoped stacks' and crystalline oxides' values were calculated beforehand in the DFT code, with the same PAW files. A threshold shift is the vacuum step of a blank, which is the same stack with a layer of HfO₂, less this stack's.", "check_against_measurements": "This method missed its check: for six elements, differences between mean shifts were 0.32 V off, where 0.25 was allowed and predicting no change gives 0.44. That supports a large change's direction, and not its size. The other quantities are unchecked. No measured shift was compared for Ag. No measured shift was compared for Mo.", "limits": "There is no silicon channel, gate metal or fixed charge, and the layer was put at the interface by hand. The potentials have no explicit long-range electrostatics. PET-MAD's energies favour large dipoles more than r²SCAN's do, so it probably exaggerates differences between layers. The slab's free faces can set its gap. The melt's height is fixed by an assumed volume for each oxide, which the added thickness mostly repeats.", "note": "This is one small glass. Its step scatters from glass to glass by 0.6 to 1.2 V, depending on the layer, so only the mean of many is a prediction. A state's shares are as the DFT code divides it among the atoms, and another division would give other shares.", "zero_of_the_shifts": "The blank only adds HfO₂ to HfO₂, which should shift nothing, yet its vacuum step lies 0.26 ± 0.05 V from that of the stack with no layer, for an unknown cause. So the zero of these shifts is unsure by about that much, and those from the blank were mostly more negative than the measured ones.", "threshold_shift_of_all_cells_V": {"mean": -0.892, "standard_error": 0.084, "cells": 124, "mean_from_the_stack_with_no_layer": -0.617}, "r2SCAN": {"vacuum_step_hafnia_less_silica_eV": 1.964, "slab_gap_eV": 0.764, "highest_filled_state_shares": {"O": 0.47, "Si": 0.0, "Hf": 0.03, "Ag": 0.5, "Mo": 0.0}, "lowest_empty_state_shares": {"O": 0.54, "Si": 0.45, "Hf": 0.0, "Ag": 0.01, "Mo": 0.0}, "threshold_shift_V": -2.848, "largest_force_left_eV_per_angstrom": 0.932, "dopants": {"Ag": {"effective_coordination_number": 3.05, "oxygen_bond_angstrom": 2.271, "share_of_its_oxygens_on_Si": 0.18, "share_of_its_oxygens_on_Hf": 0.71}, "Mo": {"effective_coordination_number": 3.88, "oxygen_bond_angstrom": 1.783, "share_of_its_oxygens_on_Si": 0.0, "share_of_its_oxygens_on_Hf": 0.5}}, "Si_O_Si_bridges": 46, "oxygens_on_one_Si": 3, "O_O_bonds": 0}, "structure_from_the_learned_potentials": {"cell_angstrom": [10.5, 10.5, 29.0], "elements": "O Si O O O O Si O O O Si O O Si O O Si Si Si O O Si O O O Si Si O Si O O O Si O O Si Si O O Si O Si O Si O O O O Si Si O O Si O O Si O O Si O O O O O O O Si O O O Si O O O Hf O O O O O Hf O O Hf O O Hf O O O Hf O O O Hf O O O Hf O Hf O O O O O O O O O O O Hf O O Hf Hf Hf O O Hf O O Hf Hf Hf Hf Hf Hf Hf O O O Hf Hf Hf O O O O O O Hf O Ag O O Mo Mo O Ag Ag Ag Ag O O Ag O O O O", "tags": "01001000101100110111010010110011010010011000100000010010000101110110111111221222111211221221211221211122211212222211212222212122211111112111121211111111111111111", "positions_angstrom": [[7.891, 5.193, 6.317], [9.332, 1.757, 10.364], [6.822, 0.282, 8.046], [1.609, 0.13, 7.997], [1.851, 1.474, 10.28], [0.536, 1.276, 5.875], [8.693, 3.921, 6.981], [8.406, 7.182, 8.018], [3.238, 9.035, 12.084], [0.491, 7.145, 7.91], [9.03, 4.629, 10.092], [7.809, 1.813, 9.851], [2.058, 3.404, 5.367], [9.74, 7.282, 8.956], [9.812, 6.054, 10.064], [7.056, 8.9, 9.891], [4.563, 2.6, 8.255], [1.85, 8.99, 13.04], [3.443, 4.892, 11.644], [7.574, 4.82, 10.735], [5.439, 8.671, 7.75], [9.761, 9.347, 11.276], [3.94, 5.146, 5.228], [1.858, 6.798, 5.637], [3.037, 5.318, 10.002], [4.308, 0.776, 5.926], [6.195, 5.595, 10.833], [0.64, 8.966, 11.939], [6.03, 9.64, 8.9], [7.02, 7.79, 5.844], [5.833, 9.496, 12.181], [4.007, 1.028, 11.824], [7.302, 1.797, 8.312], [9.792, 8.689, 9.767], [4.41, 7.724, 5.482], [0.564, 7.515, 6.314], [6.956, 8.551, 11.475], [9.622, 7.086, 5.686], [4.414, 2.258, 5.178], [3.166, 2.108, 10.989], [9.574, 0.498, 11.334], [1.221, 1.483, 8.799], [6.127, 2.892, 8.353], [3.434, 6.524, 5.964], [5.086, 4.691, 11.546], [3.928, 3.719, 7.301], [5.436, 10.142, 5.569], [4.317, 1.161, 7.518], [8.194, 6.815, 6.437], [3.628, 3.622, 5.712], [8.135, 2.38, 7.028], [3.033, 5.977, 12.645], [0.884, 2.815, 6.296], [3.536, 6.479, 7.574], [10.129, 1.481, 8.995], [1.424, 10.497, 6.375], [8.848, 4.271, 8.541], [2.868, 0.084, 5.639], [5.616, 8.594, 6.133], [9.692, 3.308, 10.882], [0.703, 9.109, 6.056], [6.423, 7.01, 11.581], [2.784, 3.409, 11.849], [4.753, 9.997, 9.882], [10.112, 3.799, 6.207], [4.002, 2.682, 9.723], [4.028, 5.761, 8.877], [1.507, 2.741, 7.812], [5.554, 5.891, 9.289], [8.444, 8.748, 12.054], [4.411, 9.982, 11.509], [1.656, 7.727, 13.997], [1.711, 6.232, 17.929], [4.832, 6.412, 18.059], [10.129, 0.716, 22.293], [8.382, 10.1, 22.006], [0.651, 2.119, 15.113], [6.63, 9.778, 23.818], [8.38, 7.376, 21.814], [8.377, 2.126, 21.806], [3.297, 4.902, 18.31], [7.994, 6.813, 17.972], [6.644, 4.863, 16.246], [4.878, 8.63, 23.395], [10.137, 5.54, 20.236], [5.158, 1.212, 17.987], [1.378, 8.632, 23.398], [1.378, 4.854, 22.008], [0.332, 5.276, 15.643], [4.878, 10.101, 22.003], [8.378, 3.377, 23.392], [2.622, 3.818, 16.739], [8.379, 4.851, 22.006], [2.863, 3.29, 19.463], [8.187, 7.838, 19.665], [3.13, 2.085, 23.762], [3.133, 7.336, 23.771], [6.644, 6.232, 20.152], [6.629, 5.965, 22.297], [2.87, 8.49, 19.562], [9.428, 3.582, 20.025], [10.152, 1.489, 20.167], [4.876, 4.853, 22.007], [6.625, 7.337, 23.766], [6.628, 2.085, 23.76], [3.179, 6.021, 20.161], [1.308, 1.043, 17.511], [4.875, 7.378, 21.811], [5.124, 8.878, 17.956], [4.876, 2.127, 21.806], [10.125, 2.084, 23.765], [1.378, 10.102, 22.005], [3.128, 0.716, 22.291], [1.375, 7.38, 21.816], [6.332, 2.186, 15.221], [1.494, 1.775, 19.388], [8.38, 8.63, 23.397], [6.711, 5.272, 18.334], [3.127, 9.778, 23.818], [1.375, 2.129, 21.808], [4.877, 3.377, 23.392], [10.13, 9.776, 23.822], [10.126, 7.334, 23.774], [1.353, 7.224, 19.655], [10.128, 5.967, 22.3], [0.794, 0.099, 15.646], [1.377, 3.38, 23.394], [6.63, 0.714, 22.29], [3.127, 5.968, 22.299], [6.42, 10.3, 18.713], [7.887, 3.799, 18.971], [8.179, 9.569, 18.392], [6.44, 1.083, 20.208], [0.633, 3.53, 16.503], [4.645, 7.652, 19.718], [4.716, 2.209, 19.667], [6.628, 4.526, 23.82], [0.299, 3.401, 18.554], [3.921, 9.391, 15.63], [10.164, 8.248, 19.713], [3.179, 0.879, 20.146], [10.128, 4.525, 23.822], [1.442, 6.928, 15.813], [3.126, 4.526, 23.822], [8.705, 8.232, 16.352], [8.927, 3.159, 16.34], [0.969, 8.69, 16.529], [7.504, 3.558, 15.374], [4.661, 8.03, 16.34], [6.374, 8.81, 20.097], [10.211, 3.144, 13.412], [4.191, 2.293, 16.287], [7.742, 0.62, 15.141], [4.698, 6.977, 13.624], [3.458, 6.699, 15.914], [6.081, 7.735, 15.366], [10.385, 10.051, 18.423], [9.466, 10.044, 15.312], [1.758, 10.332, 13.916], [5.152, 3.967, 18.722], [8.047, 4.054, 13.795]]}, "structure_after_r2SCAN": {"cell_angstrom": [10.5, 10.5, 29.0], "elements": "O Si O O O O Si O O O Si O O Si O O Si Si Si O O Si O O O Si Si O Si O O O Si O O Si Si O O Si O Si O Si O O O O Si Si O O Si O O Si O O Si O O O O O O O Si O O O Si O O O Hf O O O O O Hf O O Hf O O Hf O O O Hf O O O Hf O O O Hf O Hf O O O O O O O O O O O Hf O O Hf Hf Hf O O Hf O O Hf Hf Hf Hf Hf Hf Hf O O O Hf Hf Hf O O O O O O Hf O Ag O O Mo Mo O Ag Ag Ag Ag O O Ag O O O O", "tags": "01001000101100110111010010110011010010011000100000010010000101110110111111221222111211221221211221211122211212222211212222212122211111112111121211111111111111111", "positions_angstrom": [[7.891, 5.193, 6.317], [9.322, 1.821, 10.386], [6.822, 0.282, 8.046], [1.609, 0.13, 7.997], [1.914, 1.453, 10.25], [0.536, 1.276, 5.875], [8.693, 3.921, 6.981], [8.406, 7.182, 8.018], [3.278, 9.28, 11.865], [0.491, 7.145, 7.91], [8.925, 4.658, 10.109], [7.805, 1.831, 9.841], [2.058, 3.404, 5.367], [9.74, 7.282, 8.956], [9.733, 6.071, 10.065], [7.02, 8.852, 9.894], [4.563, 2.6, 8.255], [1.979, 9.511, 12.913], [3.226, 4.984, 11.647], [7.432, 4.858, 10.699], [5.439, 8.671, 7.75], [9.794, 9.401, 11.275], [3.94, 5.146, 5.228], [1.858, 6.798, 5.637], [2.912, 5.441, 10.002], [4.308, 0.776, 5.926], [6.104, 5.718, 10.958], [0.696, 9.148, 11.97], [6.03, 9.64, 8.9], [7.02, 7.79, 5.844], [5.912, 9.643, 12.146], [4.198, 1.222, 11.768], [7.302, 1.797, 8.312], [9.834, 8.691, 9.77], [4.41, 7.724, 5.482], [0.564, 7.515, 6.314], [6.984, 8.604, 11.517], [9.622, 7.086, 5.686], [4.414, 2.258, 5.178], [3.179, 2.165, 10.974], [9.544, 0.538, 11.31], [1.221, 1.483, 8.799], [6.127, 2.892, 8.353], [3.434, 6.524, 5.964], [4.896, 4.929, 11.67], [3.928, 3.719, 7.301], [5.436, 10.142, 5.569], [4.317, 1.161, 7.518], [8.194, 6.815, 6.437], [3.628, 3.622, 5.712], [8.135, 2.38, 7.028], [2.492, 5.929, 12.624], [0.884, 2.815, 6.296], [3.536, 6.479, 7.574], [10.139, 1.531, 9.017], [1.424, 10.497, 6.375], [8.848, 4.271, 8.541], [2.868, 0.084, 5.639], [5.616, 8.594, 6.133], [9.626, 3.373, 10.87], [0.703, 9.109, 6.056], [6.418, 7.09, 11.737], [2.705, 3.447, 11.791], [4.804, 10.138, 9.829], [10.112, 3.799, 6.207], [3.973, 2.793, 9.7], [3.97, 5.863, 8.94], [1.507, 2.741, 7.812], [5.458, 6.093, 9.427], [8.493, 8.764, 12.036], [4.532, 10.169, 11.462], [2.074, 8.393, 14.003], [2.422, 7.554, 17.96], [5.595, 7.831, 17.927], [10.881, 2.122, 22.176], [9.134, 11.506, 21.889], [1.584, 3.187, 14.926], [7.382, 11.184, 23.701], [9.132, 8.782, 21.697], [9.129, 3.532, 21.69], [4.064, 6.281, 18.223], [8.799, 8.147, 17.878], [7.6, 6.141, 16.134], [5.631, 10.036, 23.278], [10.888, 6.977, 20.119], [5.886, 2.654, 17.845], [2.13, 10.038, 23.282], [2.13, 6.259, 21.892], [0.909, 6.316, 15.798], [5.63, 11.507, 21.887], [9.13, 4.783, 23.276], [3.341, 5.222, 16.624], [9.132, 6.257, 21.89], [3.618, 4.644, 19.327], [8.927, 9.228, 19.533], [3.882, 3.491, 23.646], [3.886, 8.742, 23.654], [7.418, 7.598, 20.033], [7.381, 7.371, 22.181], [3.555, 9.89, 19.501], [10.195, 4.975, 19.944], [10.906, 2.825, 20.08], [5.629, 6.259, 21.89], [7.378, 8.743, 23.649], [7.38, 3.491, 23.644], [3.966, 7.413, 20.049], [2.014, 2.429, 17.393], [5.627, 8.783, 21.694], [5.592, 10.338, 17.838], [5.629, 3.532, 21.69], [10.877, 3.49, 23.649], [2.13, 11.508, 21.889], [3.88, 2.122, 22.175], [2.128, 8.785, 21.7], [7.091, 3.555, 15.056], [2.256, 3.103, 19.311], [9.132, 10.035, 23.28], [7.49, 6.651, 18.229], [3.88, 11.184, 23.702], [2.127, 3.535, 21.692], [5.629, 4.783, 23.276], [10.882, 11.182, 23.705], [10.878, 8.74, 23.658], [2.01, 8.68, 19.598], [10.88, 7.373, 22.184], [1.539, 1.169, 15.422], [2.129, 4.786, 23.278], [7.383, 2.12, 22.174], [3.88, 7.374, 22.182], [7.045, 11.655, 18.554], [8.675, 5.187, 18.869], [8.774, 10.904, 18.132], [7.173, 2.427, 20.066], [1.428, 4.522, 16.462], [5.333, 9.04, 19.614], [5.481, 3.608, 19.553], [7.38, 5.932, 23.704], [1.067, 4.723, 18.502], [4.337, 10.568, 15.417], [10.873, 9.756, 19.508], [3.963, 2.254, 20.034], [10.88, 5.931, 23.706], [2.001, 7.969, 16.0], [3.879, 5.932, 23.706], [9.362, 9.46, 16.134], [9.731, 4.165, 16.237], [1.603, 9.841, 16.418], [8.391, 4.794, 15.268], [5.245, 9.377, 16.267], [7.08, 10.161, 19.921], [11.166, 4.592, 13.362], [5.018, 3.834, 16.122], [8.434, 1.893, 15.05], [4.045, 6.875, 13.833], [4.138, 7.871, 15.856], [6.786, 9.274, 15.5], [10.678, 11.869, 18.133], [10.17, 11.341, 15.186], [1.962, 10.992, 13.509], [5.91, 5.368, 18.597], [8.953, 5.242, 13.666]]}, "run_times": ["melt and quench of 2 cells with the learned potential PET-MAD, 64 runs (161 atoms): 1,907 to 6,423 s each on 4 vCPUs (AMD EPYC, Intel Xeon).", "r²SCAN relaxation, 124 runs (161 atoms): 119 to 1,151 s each on 16 vCPUs (AMD EPYC, Intel Xeon).", "HSE06 single point, 4 runs (161 atoms): 482 to 932 s each on 16 vCPUs (AMD EPYC, Intel Xeon)."]}